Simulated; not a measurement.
{"formula": "Ti2AlN", "space_group": "P6_3/mmc", "property": "the elastic constants, and the bulk, shear and Young's moduli", "method": {"name": "small strains, starting from the crystal as relaxed in LAK", "program": "VASP 6.6.1", "run_in": "LAK", "as_run": ["VASP strained the relaxed crystal, in LAK."], "in_general": "The cell is strained slightly along each independent direction, its atoms are relaxed, and the elastic constants are read from the stresses, in the ground state's own method and magnetic order. The moduli are Hill's means for a dense polycrystal at 0 K. They say how a perfect crystal gives at first, and nothing of when it yields or breaks. Our DFT code, VASP or ABINIT gives the forces and stresses, and our own scripts fit the constants to them. Outside our DFT code they also relax the atoms, and they correct VASP's stress for its cutoff."}, "notes": ["VASP strained the relaxed crystal, in LAK."], "structure": {"cell": {"a": 2.993, "c": 13.705}, "sites": [["Ti", "4f", "1/3", "2/3", 0.5862], ["Al", "2c", "1/3", "2/3", 0.25], ["N", "2a", 0, 0, 0]], "relaxed_in": "LAK", "starting_structure": "a calculated one from the Materials Project"}, "values": {"bulk_modulus_in_GPa": 168, "shear_modulus_in_GPa": 133, "Young's_modulus_in_GPa": 315}, "notes_on_the_results": {"notes": ["Elastic constants in GPa (atoms relaxed under strains of about 2%, x along a and y in the plane of a and b): C₁₁ = 340, C₁₂ = 70.7, C₁₃ = 92.5, C₃₃ = 317, C₄₄ = 142.", "A polycrystal, by Hill's mean: bulk modulus 168 GPa, shear modulus 133 GPa, Young's modulus 315 GPa, Poisson's ratio 0.19."]}, "run_times": {"this_calculation": ["The learned potential PET-OMat, finite-difference Hessian to precondition DFT's relaxation, 4 runs (8 atoms): 12 to 13 s each on 4 vCPUs (AMD EPYC), summing to 51 s.", "VASP, LAK relaxation in a fixed cell for the elastic constants, 2 runs (8 atoms, 2,645 k-points, 3 steps): 3.4 to 8.2 min each on 16 vCPUs (AMD EPYC).", "VASP, LAK relaxation in a fixed cell for the elastic constants, 2 runs (8 atoms, 2,645 k-points): 24 min (4 steps) and 37 min (3 steps) on 32 vCPUs (AMD EPYC).", "Together these used 36 vCPU-hours."]}}